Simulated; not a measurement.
{"formula": "Ag2TeS", "space_group": "P2_1", "property": "orbital make-up of the electronic states", "method": {"name": "r²SCAN, with Löwdin's projections of the states", "program": "our DFT code", "known_error": "In our tests on 61 crystals, our DFT code and VASP agreed within 0.05 eV on a centre and 1 point on a share nine times in ten, but another choice of orbitals often changes a share by 10 to 60% of itself, and typically moves a centre by 0.1 eV, or by 0.3 for an early metal's d and 0.7 for a metal's p."}, "notes": ["Our DFT code projects the states on free atoms' orbitals, made orthogonal by Löwdin's method, and our own script averages over energy, so counts and shares are approximate.", "A shell's centre is the mean energy of the middle 80% of its filled states, over all its element's atoms, and its marks are the means around their 10% and 90% points. Its count includes its share of the bonds, so a formally empty shell has one too.", "Energies are from the valence-band top, and states are counted down to −12 eV, or −17 for Te 5s, Te 5p and S 3p. A shell may have gaps between its marks, so its centre is a mean and needn't be a level. Weight in a distant band can pull a mark far out, and the centre too.", "The shares of the highest filled and the lowest empty state are means over any states that are degenerate with them. Those within 0.3 eV can differ, since a flatter band nearby can outweigh that state.", "The rest of the states lies in shells that aren't named, such as most elements' outer s, or in no orbital, as between the atoms. Most metals' empty p shells aren't projected on, so their neighbours' counts and shares take in part of that weight.", "These states are calculated without spin–orbit coupling, which would split Te 5p.", "The remaining notes are on the crystal's structure and ground state.", "r²SCAN puts Cu's and Ag's filled d levels too high, so such a compound's gap is typically 0.6 to 1.1 eV too narrow, and can close."], "caution": "The crystal's structure or ground state is in some doubt; see the notes after the results.", "values": {"filled_shells": {"Ag 4d": {"electrons_per_atom": 9.8, "centre_eV": -3.97, "lower_mark_eV": -5.1, "upper_mark_eV": -2.7}, "Te 5s": {"electrons_per_atom": 1.8, "centre_eV": -11.28, "lower_mark_eV": -14.0, "upper_mark_eV": -7.0}, "Te 5p": {"electrons_per_atom": 4.2, "centre_eV": -2.96, "lower_mark_eV": -5.9, "upper_mark_eV": -0.6}, "S 3p": {"electrons_per_atom": 4.7, "centre_eV": -3.36, "lower_mark_eV": -5.9, "upper_mark_eV": -1.0}}, "shares_within_0.3_eV_of_the_valence_band_top_percent": {"Te 5p": 45, "Ag 4d": 23, "S 3p": 19, "the rest": 12}, "shares_within_0.3_eV_of_the_conduction_band_bottom_percent": {"Te 5p": 38, "S 3p": 24, "Ag 4d": 5, "Te 5s": 2, "the rest": 30}, "shares_of_the_highest_filled_state_percent": {"Te 5p": 46, "Ag 4d": 24, "S 3p": 19, "the rest": 11}, "shares_of_the_lowest_empty_state_percent": {"Te 5p": 39, "S 3p": 22, "Ag 4d": 3, "Te 5s": 1, "the rest": 34}}, "structure": {"cell": {"a": 4.499, "b": 9.388, "c": 4.676, "beta": 96.56}, "sites": [["Ag", "2a", 0.0813, 0, 0.0902], ["Ag", "2a", 0.1805, 0.7706, 0.6747], ["Te", "2a", 0.5065, 0.6591, 0.1364], ["S", "2a", 0.2479, 0.3706, 0.6246]], "relaxed_in": "r²SCAN", "starting_structure": "a calculated one from the Alexandria database"}, "ground_state": {"method": "r²SCAN", "program": "our DFT code", "energy_above_hull_meV_per_atom": 69, "magnetic_order": "none"}, "notes_on_the_results": {"notes": ["The remaining notes are on the crystal's structure and ground state.", "Another structure of this formula, one from Alexandria in space group Cmc2_1, lies 10 meV per atom below the crystal."]}, "run_times": {"this_property": ["Our DFT code, r²SCAN single point with density of states (8 atoms, 147 k-points, 936-point k-mesh for the density of states): 58 s on 16 vCPUs (Intel Xeon)."]}}